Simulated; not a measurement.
{"formula": "C13H11BrN2O", "space_group": "P-1", "property": "refractive index and optical absorption", "method": {"name": "r²SCAN+rVV10 by independent particles, moved to HSE06's gap, without excitons, local fields, phonons or spin–orbit coupling", "program": "dft", "known_error": "In our tests on three crystals of molecules or rare-gas atoms the refractive index was 6 to 9% too high, partly because their relaxed cells are denser than the measured ones."}, "notes": ["Local fields, which are strong in a molecule or a molecular ion, would lower the index most along its bonds, and can halve the birefringence, though they hardly changed a carbonate's.", "The onsets rest on HSE06's gap, which is too narrow in such crystals, and leave out excitons, which lower a real edge and so take back much of that error, or reverse it. In our two tests, that gap lay 0.3 and 0.4 eV above the measured edge of absorption.", "Coordinates of k are in the reciprocal axes of the conventional cell.", "The remaining notes are on the crystal's structure and ground state.", "In a crystal of molecules, the gap in r²SCAN+rVV10 was typically 35 to 45% narrower than by G₀W₀ in our tests."], "structure": {"cell": {"a": 4.296, "b": 9.325, "c": 13.948, "alpha": 92.23, "beta": 95.17, "gamma": 95.02}, "sites": [["C", "2i", 0.0567, 0.1989, 0.2718], ["C", "2i", 0.0822, 0.7715, 0.5376], ["C", "2i", 0.1311, 0.3285, 0.428], ["C", "2i", 0.1546, 0.902, 0.6913], ["C", "2i", 0.2055, 0.3148, 0.3325], ["C", "2i", 0.2236, 0.8877, 0.5966], ["C", "2i", 0.2742, 0.8771, 0.0764], ["C", "2i", 0.2812, 0.8342, 0.1707], ["C", "2i", 0.2744, 0.4817, 0.8223], ["C", "2i", 0.4174, 0.7965, 0.0103], ["C", "2i", 0.4355, 0.417, 0.297], ["C", "2i", 0.4366, 0.3561, 0.8619], ["C", "2i", 0.4331, 0.3216, 0.958], ["H", "2i", 0.1045, 0.4405, 0.7621], ["H", "2i", 0.1579, 0.9714, 0.0568], ["H", "2i", 0.1471, 0.5302, 0.8777], ["H", "2i", 0.1696, 0.8945, 0.2242], ["H", "2i", 0.2426, 0.4185, 0.4739], ["H", "2i", 0.2765, 0.2689, 0.1697], ["H", "2i", 0.2671, 0.9909, 0.7379], ["H", "2i", 0.3126, 0.3858, 1.0069], ["H", "2i", 0.3911, 0.966, 0.5695], ["H", "2i", 0.4106, 0.8248, 0.9356], ["H", "2i", 0.4441, 0.4997, 0.6519], ["O", "2i", 0.1175, 0.1842, 0.1797], ["N", "2i", 0.42, 0.7199, 0.2015], ["N", "2i", 0.4981, 0.4095, 0.2087], ["Br", "2i", 0.1977, 0.7474, 0.4099]], "relaxed_in": "r²SCAN+rVV10", "starting_structure": "a measured one from the Crystallography Open Database"}, "values": {"refractive_index_at_long_wavelengths": 1.85, "electronic_permittivity": 3.42, "refractive_index_at_589_nm": 1.92, "refractive_index_at_589_nm_by_polarisation": {"at 28° from a": 1.7, "at 26° from b": 1.89, "at 26° from c": 2.13}, "birefringence_at_long_wavelengths": 0.383, "birefringence_at_589_nm": 0.438, "abbe_number": 16, "onset_of_direct_absorption_at_1_per_μm_eV": 3.65, "onset_above_band_gap_eV": 0.11, "onset_of_direct_absorption_at_10_per_μm_eV": 3.66, "direct_absorption_at_589_nm_per_μm": 0, "efficiency_of_an_ideal_solar_cell_0.5_μm_thick_by_direct_absorption_percent": 0.7}, "ground_state": {"method": "r²SCAN+rVV10", "program": "dft", "energy_above_hull_meV_per_atom": 266, "magnetic_order": "none"}, "notes_on_the_results": {"notes": ["Every transition is moved up by 0.78 eV, which makes the least direct gap 3.65 eV, as in HSE06. The band gap in HSE06 is 3.53 eV, and without phonons nothing is absorbed between the two.", "The transition across r²SCAN+rVV10's least direct gap, at a point near k = (0.48, 0.22, 0.3), is weak: its Kane energy 2|p|²/m is 0.56 eV, as a mean over polarisations. The first transition at that point whose mean Kane energy is 1 eV or more lies 0.86 eV higher. But absorption is strong just above that gap, so the transition across the least direct gap doesn't describe the edge.", "Some polarisation reaches 1 per μm at 3.65 eV, and at 3.84 eV all of them do, a spread of 0.19 eV. The first polarisation lies at 47° from b and the last at 10° from c, 84° apart.", "Up to 11 eV, the mean ε₂, smoothed by 0.1 eV, has 5 peaks, of which the lowest in energy and the most prominent are 2.1 at 3.8 eV, 3.7 at 5.2 eV, 5.7 at 6.3 eV and 2.4 at 9.4 eV.", "The remaining notes are on the crystal's structure and ground state.", "Its volume ends 8% smaller than in the measured structure from which it began. The calculation leaves out thermal and zero-point expansion."]}, "run_times": {"this_property": ["HSE06 single point with band energies (56 atoms, 24 k-points, bands at 6 k-points): 48 s on 32 vCPUs (Intel Xeon).", "r²SCAN+rVV10 single point with independent-particle optics (56 atoms, 36 k-points, 18-point k-mesh for the optics, 221 bands, k·p interpolation between the k-points): 22 s on 16 vCPUs (AMD EPYC).", "r²SCAN+rVV10 single point with independent-particle optics (56 atoms, 36 k-points, 1 k-point for the optics, 79 empty bands): 44 s on 16 vCPUs (Intel Xeon).", "Together these used 43 vCPU-minutes."]}}